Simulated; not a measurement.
{"material": "amorphous SiO₂/largely crystalline HfO₂ with an oxide layer of 50% Ac and 50% Zr", "family": "dipole layers between amorphous silica and largely crystalline hafnia", "design": {"dopant": "Zr", "codopant": "Ac", "share": 50}, "added_cations_1e14_per_cm2": {"Ac": 3.63, "Zr": 3.63}, "method": "Learned potentials made this structure. NEP89 quenched the two films, and PET-MAD relaxed them, and then, with every mass set to 25 u, melted the middle of the stack at 5000 K, held it at 3200 K for 4.5 ps, cooled it to 1400 K in 9 ps and then to 100 K, and relaxed it. r²SCAN at 500 eV (PAW, Γ point, dipole correction) then relaxed it for up to 12 steps, towards 0.12 eV/Å. Atoms tagged 0 stayed where the potentials put them, and those tagged 2 moved as one body. The undoped stacks' and crystalline oxides' values were calculated beforehand in the DFT code, with the same PAW files. A threshold shift is the vacuum step of a blank, which is the same stack with a layer of HfO₂, less this stack's.", "check_against_measurements": "This method missed its check: for six elements, differences between mean shifts were 0.32 V off, where 0.25 was allowed and predicting no change gives 0.44. That supports a large change's direction, and not its size. The other quantities are unchecked. No measured shift was compared for Ac. No measured shift was compared for Zr.", "limits": "There is no silicon channel, gate metal or fixed charge, and the layer was put at the interface by hand. The potentials have no explicit long-range electrostatics. PET-MAD's energies favour large dipoles more than r²SCAN's do, so it probably exaggerates differences between layers. The slab's free faces can set its gap. The melt's height is fixed by an assumed volume for each oxide, which the added thickness mostly repeats.", "note": "This is one small glass. Its step scatters from glass to glass by 0.6 to 1.2 V, depending on the layer, so only the mean of many is a prediction. A state's shares are as the DFT code divides it among the atoms, and another division would give other shares.", "zero_of_the_shifts": "The blank only adds HfO₂ to HfO₂, which should shift nothing, yet its vacuum step lies 0.26 ± 0.05 V from that of the stack with no layer, for an unknown cause. So the zero of these shifts is unsure by about that much, and those from the blank were mostly more negative than the measured ones.", "threshold_shift_of_all_cells_V": {"mean": -0.488, "standard_error": 0.071, "cells": 126, "mean_from_the_stack_with_no_layer": -0.225}, "r2SCAN": {"vacuum_step_hafnia_less_silica_eV": -1.136, "slab_gap_eV": 4.435, "highest_filled_state_shares": {"O": 0.95, "Si": 0.0, "Hf": 0.03, "Ac": 0.01, "Zr": 0.01}, "lowest_empty_state_shares": {"O": 0.42, "Si": 0.0, "Hf": 0.54, "Ac": 0.01, "Zr": 0.03}, "threshold_shift_V": 0.034, "largest_force_left_eV_per_angstrom": 0.051, "dopants": {"Ac": {"effective_coordination_number": 5.86, "oxygen_bond_angstrom": 2.586, "share_of_its_oxygens_on_Si": 0.25, "share_of_its_oxygens_on_Hf": 0.71}, "Zr": {"effective_coordination_number": 5.05, "oxygen_bond_angstrom": 2.069, "share_of_its_oxygens_on_Si": 0.33, "share_of_its_oxygens_on_Hf": 0.61}}, "Si_O_Si_bridges": 43, "oxygens_on_one_Si": 10, "O_O_bonds": 0}, "structure_from_the_learned_potentials": {"cell_angstrom": [10.5, 10.5, 29.0], "elements": "O Si O Si O O Si Si O Si O Si O O O O Si O O O O Si Si O O O Si O O O O O Si O O O O Si O O O O Si O O Si Si Si O O O Si O O Si O O O O O O Si Si O O O O O Si Si Si Si O O O O O Hf O Hf O Hf O O O O Hf O O O Hf O O O Hf Hf O O O O O Hf O O O Hf O O O O O Hf Hf Hf Hf Hf Hf O O Hf O O O O Hf Hf O Hf O O Hf O Hf O O O O Hf Hf Hf O O O O Ac O O O Zr Ac O O Zr O O O O O O Ac Zr O Zr Ac O O", "tags": "1100011110000011101010000110011010101000100101000000110010011111111111001212111211112212122112111112212212221221121221222122121222221111221212111111111111111111111111", "positions_angstrom": [[9.776, 9.024, 11.052], [7.374, 3.818, 10.555], [5.775, 4.204, 5.294], [0.482, 7.724, 5.938], [7.397, 4.171, 7.304], [2.949, 3.767, 9.711], [6.662, 0.116, 11.295], [2.528, 7.368, 11.496], [6.353, 3.722, 11.786], [7.151, 4.893, 5.857], [1.87, 5.605, 8.173], [2.647, 4.184, 8.183], [4.549, 8.046, 6.195], [10.038, 4.964, 7.169], [7.132, 2.664, 9.432], [7.148, 5.183, 9.787], [6.456, 6.581, 9.526], [0.224, 9.252, 5.393], [7.689, 7.615, 9.318], [6.677, 8.81, 7.308], [5.29, 0.967, 11.529], [1.114, 0.074, 5.846], [10.056, 5.0, 5.538], [2.691, 8.866, 8.099], [0.391, 0.531, 7.214], [6.35, 7.869, 16.184], [2.585, 4.294, 11.201], [0.072, 7.45, 7.513], [1.223, 1.496, 5.065], [10.042, 5.66, 9.584], [0.167, 0.743, 12.164], [8.544, 4.627, 5.033], [2.291, 8.836, 9.652], [0.797, 4.043, 5.057], [3.334, 3.342, 12.254], [3.434, 2.932, 5.349], [6.886, 10.109, 9.743], [5.918, 7.465, 6.826], [4.088, 4.281, 7.448], [10.306, 6.548, 5.055], [2.029, 7.86, 12.928], [8.363, 1.619, 7.399], [0.286, 5.98, 8.194], [0.971, 4.166, 11.303], [2.669, 10.062, 5.899], [6.476, 6.642, 15.107], [9.507, 0.617, 8.021], [7.537, 9.067, 8.654], [5.611, 6.534, 8.119], [2.092, 7.518, 5.886], [8.942, 9.605, 8.126], [4.738, 3.371, 6.251], [7.862, 0.985, 11.96], [9.798, 0.946, 9.613], [7.131, 2.637, 7.789], [1.788, 3.089, 7.311], [8.904, 3.909, 11.256], [5.706, 2.26, 7.022], [6.842, 6.506, 5.889], [6.434, 9.294, 12.232], [3.48, 8.545, 10.769], [0.014, 10.49, 10.738], [6.459, 7.688, 12.172], [5.68, 7.033, 10.894], [3.039, 5.826, 11.492], [1.457, 7.513, 10.199], [7.669, 2.654, 14.262], [1.462, 10.157, 10.064], [9.467, 7.824, 12.109], [10.14, 5.02, 11.047], [1.808, 2.898, 5.673], [3.081, 8.616, 6.533], [1.977, 5.426, 20.311], [1.946, 9.017, 23.963], [6.908, 1.891, 16.849], [5.446, 9.015, 23.959], [5.45, 10.439, 20.358], [0.197, 6.56, 19.825], [8.992, 5.429, 20.142], [3.697, 2.617, 23.525], [1.942, 0.409, 20.21], [3.845, 1.162, 19.81], [1.869, 7.803, 19.182], [4.059, 0.524, 17.953], [3.699, 4.087, 22.134], [7.198, 4.086, 22.143], [1.884, 3.995, 18.594], [1.955, 6.574, 23.907], [4.779, 8.027, 18.774], [0.196, 4.09, 22.146], [7.196, 2.613, 23.529], [3.504, 5.446, 18.161], [3.445, 3.115, 19.496], [8.946, 6.573, 23.914], [3.576, 6.779, 19.787], [0.006, 1.127, 19.759], [1.841, 4.725, 15.459], [7.135, 4.472, 17.883], [0.405, 3.067, 19.461], [1.95, 3.766, 23.955], [7.2, 1.361, 21.943], [7.184, 0.896, 19.621], [3.705, 6.615, 21.948], [0.189, 1.364, 21.948], [2.314, 1.435, 14.896], [5.449, 5.204, 22.431], [0.194, 9.335, 22.149], [7.199, 6.613, 21.952], [7.863, 5.781, 15.195], [3.695, 9.335, 22.142], [8.944, 3.764, 23.963], [9.096, 4.026, 18.485], [0.726, 2.721, 15.489], [3.698, 7.866, 23.535], [0.786, 8.93, 17.749], [0.196, 7.869, 23.542], [8.946, 5.205, 22.438], [2.385, 9.529, 16.633], [5.448, 1.321, 23.895], [7.196, 7.865, 23.539], [3.695, 1.36, 21.943], [8.9, 10.467, 20.375], [7.198, 9.333, 22.144], [5.448, 6.571, 23.908], [3.589, 5.362, 16.109], [0.195, 2.617, 23.533], [2.096, 2.663, 17.124], [5.447, 10.449, 22.426], [0.198, 6.616, 21.957], [8.944, 9.016, 23.967], [1.945, 10.452, 22.432], [5.444, 3.763, 23.955], [5.307, 4.043, 18.809], [0.092, 8.159, 16.114], [4.679, 3.528, 16.91], [0.316, 5.375, 18.195], [1.945, 1.325, 23.899], [8.945, 10.453, 22.432], [6.701, 3.514, 15.777], [1.949, 5.206, 22.433], [5.788, 2.371, 19.659], [8.942, 1.322, 23.906], [3.558, 7.275, 15.99], [5.307, 5.566, 20.169], [10.235, 6.056, 14.849], [9.665, 8.0, 18.949], [5.027, 10.368, 15.659], [9.975, 1.117, 14.809], [5.073, 2.545, 12.66], [7.54, 10.426, 15.911], [7.214, 9.911, 18.245], [10.4, 3.588, 13.859], [3.861, 1.602, 16.177], [10.209, 6.294, 12.089], [9.723, 8.309, 13.616], [6.012, 7.167, 13.627], [9.738, 3.528, 16.648], [5.072, 2.55, 14.679], [8.634, 2.248, 19.246], [1.218, 9.704, 14.252], [9.238, 2.074, 13.109], [5.459, 5.339, 15.316], [4.321, 8.929, 16.895], [7.246, 7.82, 19.491], [7.983, 7.224, 11.956], [0.02, 0.215, 17.998]]}, "structure_after_r2SCAN": {"cell_angstrom": [10.5, 10.5, 29.0], "elements": "O Si O Si O O Si Si O Si O Si O O O O Si O O O O Si Si O O O Si O O O O O Si O O O O Si O O O O Si O O Si Si Si O O O Si O O Si O O O O O O Si Si O O O O O Si Si Si Si O O O O O Hf O Hf O Hf O O O O Hf O O O Hf O O O Hf Hf O O O O O Hf O O O Hf O O O O O Hf Hf Hf Hf Hf Hf O O Hf O O O O Hf Hf O Hf O O Hf O Hf O O O O Hf Hf Hf O O O O Ac O O O Zr Ac O O Zr O O O O O O Ac Zr O Zr Ac O O", "tags": "1100011110000011101010000110011010101000100101000000110010011111111111001212111211112212122112111112212212221221121221222122121222221111221212111111111111111111111111", "positions_angstrom": [[9.731, 8.979, 11.01], [7.337, 3.8, 10.548], [5.775, 4.204, 5.294], [0.482, 7.724, 5.938], [7.397, 4.171, 7.304], [2.928, 3.701, 9.689], [6.547, 0.077, 11.245], [2.482, 7.294, 11.437], [6.329, 3.676, 11.782], [7.151, 4.893, 5.857], [1.87, 5.605, 8.173], [2.647, 4.184, 8.183], [4.549, 8.046, 6.195], [10.038, 4.964, 7.169], [7.1, 2.652, 9.422], [7.134, 5.176, 9.799], [6.47, 6.578, 9.5], [0.224, 9.252, 5.393], [7.711, 7.597, 9.275], [6.677, 8.81, 7.308], [5.167, 0.919, 11.384], [1.114, 0.074, 5.846], [10.056, 5.0, 5.538], [2.691, 8.866, 8.099], [0.391, 0.531, 7.214], [6.197, 7.79, 15.99], [2.545, 4.256, 11.161], [0.072, 7.45, 7.513], [1.223, 1.496, 5.065], [10.015, 5.622, 9.56], [0.081, 0.722, 12.111], [8.544, 4.627, 5.033], [2.257, 8.814, 9.641], [0.797, 4.043, 5.057], [3.265, 3.335, 12.254], [3.434, 2.932, 5.349], [6.83, 10.075, 9.714], [5.918, 7.465, 6.826], [4.088, 4.281, 7.448], [10.306, 6.548, 5.055], [1.941, 7.672, 12.878], [8.363, 1.619, 7.399], [0.286, 5.98, 8.194], [0.935, 4.154, 11.272], [2.669, 10.062, 5.899], [6.384, 6.552, 14.951], [9.507, 0.617, 8.021], [7.537, 9.067, 8.654], [5.611, 6.534, 8.119], [2.092, 7.518, 5.886], [8.942, 9.605, 8.126], [4.738, 3.371, 6.251], [7.735, 0.951, 11.901], [9.769, 0.945, 9.604], [7.131, 2.637, 7.789], [1.788, 3.089, 7.311], [8.874, 3.855, 11.226], [5.706, 2.26, 7.022], [6.842, 6.506, 5.889], [6.319, 9.277, 12.212], [3.418, 8.521, 10.777], [-0.04, 10.446, 10.707], [6.364, 7.671, 12.096], [5.614, 7.06, 10.791], [3.049, 5.778, 11.374], [1.422, 7.474, 10.134], [7.59, 2.456, 14.276], [1.415, 10.126, 10.044], [9.381, 7.787, 12.082], [10.094, 4.992, 11.028], [1.808, 2.898, 5.673], [3.081, 8.616, 6.533], [1.726, 5.392, 19.935], [1.665, 9.011, 23.612], [6.754, 1.755, 16.903], [5.165, 9.009, 23.608], [5.219, 10.449, 20.019], [-0.002, 6.569, 19.475], [8.756, 5.477, 19.824], [3.416, 2.611, 23.175], [1.644, 0.367, 19.842], [3.559, 1.177, 19.491], [1.685, 7.822, 18.953], [4.042, 0.473, 17.716], [3.418, 4.081, 21.784], [6.917, 4.08, 21.793], [1.65, 3.99, 18.074], [1.674, 6.568, 23.557], [4.592, 7.98, 18.536], [-0.085, 4.084, 21.796], [6.915, 2.607, 23.179], [3.362, 5.434, 17.866], [3.15, 3.125, 19.133], [8.665, 6.567, 23.564], [3.348, 6.753, 19.49], [-0.323, 1.188, 19.438], [1.708, 4.532, 15.741], [6.889, 4.386, 17.629], [0.186, 3.11, 19.075], [1.669, 3.759, 23.604], [6.919, 1.354, 21.593], [6.855, 0.941, 19.05], [3.424, 6.609, 21.598], [-0.092, 1.358, 21.598], [2.161, 1.408, 14.62], [5.168, 5.198, 22.081], [-0.087, 9.329, 21.799], [6.918, 6.607, 21.602], [7.809, 5.801, 15.04], [3.414, 9.329, 21.792], [8.663, 3.758, 23.612], [8.871, 4.034, 18.264], [0.51, 2.479, 15.408], [3.417, 7.86, 23.185], [0.67, 9.061, 17.598], [-0.085, 7.862, 23.192], [8.665, 5.199, 22.088], [2.313, 9.617, 16.477], [5.166, 1.315, 23.544], [6.915, 7.859, 23.189], [3.414, 1.354, 21.593], [8.548, 10.47, 19.984], [6.917, 9.326, 21.794], [5.167, 6.565, 23.558], [3.508, 5.364, 15.866], [-0.086, 2.611, 23.182], [1.848, 2.288, 17.006], [5.166, 10.443, 22.075], [-0.083, 6.61, 21.607], [8.663, 9.01, 23.616], [1.664, 10.446, 22.081], [5.163, 3.757, 23.605], [5.03, 4.017, 18.577], [0.074, 8.189, 15.992], [4.455, 3.424, 16.672], [0.034, 5.434, 17.81], [1.664, 1.319, 23.549], [8.664, 10.446, 22.082], [6.542, 3.351, 15.728], [1.668, 5.2, 22.082], [5.468, 2.379, 19.464], [8.661, 1.316, 23.556], [3.405, 7.265, 15.752], [5.06, 5.53, 19.909], [10.164, 5.989, 14.937], [9.537, 8.08, 18.681], [4.871, 10.298, 15.368], [9.82, 0.974, 14.67], [4.994, 2.476, 12.56], [7.423, 10.33, 15.582], [6.893, 9.8, 17.838], [10.335, 3.482, 13.79], [3.654, 1.473, 15.956], [10.103, 6.255, 12.062], [9.595, 8.285, 13.58], [5.863, 7.059, 13.483], [9.512, 3.445, 16.457], [5.01, 2.386, 14.539], [8.377, 2.32, 19.115], [1.173, 9.605, 14.124], [9.14, 2.038, 13.009], [5.41, 5.223, 15.17], [4.262, 8.897, 16.681], [7.069, 7.9, 19.291], [7.889, 7.235, 11.876], [-0.28, 0.296, 17.664]]}, "run_times": ["melt and quench of 2 cells with the learned potential PET-MAD, 64 runs (166 atoms): 3,029 to 5,940 s each on 4 vCPUs (AMD EPYC, Intel Xeon).", "r²SCAN relaxation, 128 runs (166 atoms): 300 to 3,095 s each on 16 vCPUs (AMD EPYC, Intel Xeon).", "HSE06 single point, 4 runs (166 atoms): 790 to 1,558 s each on 16 vCPUs (AMD EPYC, Intel Xeon)."]}